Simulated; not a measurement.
{"formula": "WAl", "space_group": "P4/nmm", "property": "Bader charges", "method": {"name": "r²SCAN, with Bader's analysis of the density", "program": "our DFT code", "known_error": "In our tests on over 100 crystals, our DFT code's and VASP's mean charges of an element differed by 0.01 e in the median, and by about 0.3 e at most, in perchlorates, where our DFT code's match a calculation with all the electrons."}, "notes": ["A Bader charge is not an oxidation state: in a salt it's usually smaller, and in an alloy it also counts how the atoms share the space.", "Our own script averages the atoms' charges, and gives any maximum of the density on a bond between two like atoms of a non-metal or metalloid to those atoms.", "Electrons between the atoms, as in an electride, count as an atom's unless the density has a maximum there.", "The values leave out spin–orbit coupling."], "structure": {"origin_choice": 2, "cell": {"a": 3.245, "c": 5.826}, "sites": [["W", "2c", 0.25, 0.25, 0.1173], ["Al", "2c", 0.25, 0.25, 0.6241]], "relaxed_in": "r²SCAN", "starting_structure": "a calculated one, made by putting other elements into a structure from the Materials Project or the Crystallography Open Database and relaxing it with the learned potential PET-OMat"}, "values": {"mean_charges_e": {"W": -1.1, "Al": 1.1}, "mean_basin_volumes_Å3": {"W": 21.1, "Al": 9.6}}, "ground_state": {"method": "r²SCAN", "program": "our DFT code", "energy_above_hull_meV_per_atom": 27, "magnetic_order": "none"}, "run_times": {"this_property": ["Our DFT code, r²SCAN single point with Bader charges (4 atoms, 3,200 k-points): 36 s on 4 vCPUs (AMD EPYC)."]}}